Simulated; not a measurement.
{"title": "Diffusion of Y through TiSi₂, by Ti vacancies", "series": ["Guests in TiSi₂, on the Ti site", "Y in silicides, on a metal's site"], "method": "Plane-wave PAW DFT in our DFT code, in a neutral periodic cell of the ideal crystal, of fixed size, at 0 K, with no zero-point energy or spin–orbit coupling. The learned potential PET-OMat-S 1.0 proposed starting structures, and gives none of the values. r²SCAN relaxed them with quicker settings: a 2×2×2 k-mesh, a smearing of 0.2 eV, coarser grids, larger cores for a host's late metals, and plane waves that fade out around 390 eV. r²SCAN's energies are single points at those structures, on a 6×6×5 mesh (interpolated from a coarser one) with that cutoff at 390 eV and a search for lower electronic and magnetic states, and are extrapolated from a smearing of 0.1 eV to none. PBEsol, RPBE and optB86b-vdW gave single points on the coarse mesh, with spin only where r²SCAN has moments and with those structures stretched to each one's own lattice, and take r²SCAN's correction for the mesh.", "search": "The potential found 15 forms and tried 76 paths between them. r²SCAN then made 22 relaxations, screened the saddles that could matter by single points, and made 14 climbing-image elastic bands, from bent starts. No saddle's vibrations were calculated. The search allows one vacancy, within 5.8 Å of the guest, and at most one host atom on a wrong site, so it leaves out clusters of vacancies. This is diffusion through the perfect lattice, while in a real film grain boundaries are often much faster.", "definitions": "The migration barrier is the highest saddle of the lowest path found on which the guest can travel without end, over the defect's lowest form. The pair has to travel as a whole, so the vacancy must also get round the guest, or leave it and come back. A binding energy is positive where the two attract. The activation energies are the highest saddle over the lone guest on its site, with and without the cost of making the vacancy, and hold at low temperature while few guests are paired. But where a vacancy costs less than the binding energy, most guests on these sites are paired in equilibrium, so the one with equilibrium vacancies counts from the pair, and equals the migration barrier. Clusters aren't allowed for. A guest that prefers another sort of site has to pay that difference too. A removed host atom goes to a reservoir at either of two limits. Each is where the host meets that pure element (hexagonal close-packed Ti; diamond-cubic Si) or, if that comes first, where the other element's vacancies cost nothing. Each method has its own limits, which are named as in r²SCAN. These are outer bounds, which ignore antisites, the host's other compounds and any that the guest would form. A relaxation volume is by how much the defect would swell the crystal at a fixed shape (which the bulk modulus also assumes), and directions are on the conventional cell's three axes.", "known_errors": "Against measurements, the main method's activation energies with equilibrium vacancies, taken at a pure element's chemical potential or midway between the two and not at these records' narrower limits, were 51% off on average (2.25 eV, and at worst 101% too high, for Mo in MoSi₂) for 10 cases in TiC, ZrC, NbC, NiAl, MoSi₂, TiSi₂, CoSi₂ and TiN, and 9 were too high. That misses our mark for the values. The other functionals erred alike. The cell's size and the search's limits explain a part. The rest, which wasn't tested, is probably that real samples are off stoichiometry, and diffuse by clusters of defects or along boundaries. So diffusion in a real film may be many decades faster. The barrier wasn't checked apart from the other terms. In tests, a final mesh 1.6 times as dense moved 9 barriers by 0.01 eV on average (0.4% of their size, and 0.03 eV at most), and 21 vacancies' formation energies by 0.03 eV on average (1.4% of their size, and 0.13 eV at most). Cells of twice the size moved 14 barriers by 0.09 eV on average (3.0% of their size, and 0.39 eV at most), and 12 vacancies' formation energies by 0.07 eV on average (2.3% of their size, and 0.29 eV at most). VASP in our DFT code's place moved 7 barriers by 0.01 eV on average (0.3% of their size, and 0.02 eV at most), and 4 vacancies' formation energies by 0.01 eV on average (0.3% of their size, and 0.02 eV at most). The search can miss a lower path or form. Of 53 routes that a test searched again, twice as hard and with other potentials, 4 ended with a saddle or a resting form over 0.1 eV lower, and 2 with one that much higher, by up to 23% of the barrier. Binding energies are less sure in proportion. The denser mesh moved 7 of them by 0.03 eV on average (9% of their size, and 0.06 eV at most), and the larger cells moved 10 by 0.04 eV (10%, and 0.14 eV at most).", "doubts": ["Some of these results are doubtful; see the notes after them."], "host": {"name": "TiSi₂", "structure": "the C54 phase", "space_group": "Fddd (70)", "r²SCAN lattice constants, Å": [4.779, 8.227, 8.523], "r²SCAN bulk modulus, GPa": 151, "supercell": "96 sites, at least 11.85 Å from their images", "formation energy, eV per atom": {"r²SCAN": -0.53, "PBEsol": -0.67, "RPBE": -0.52, "optB86b-vdW": -0.55}, "r²SCAN mean Bader charges, e": {"Ti": 1.25, "Si": -0.62}, "r²SCAN chemical potentials, in eV from the pure elements'": {"Ti-rich": {"Ti": 0.0, "Si": -0.79}, "Si-rich": {"Ti": -1.59, "Si": 0.0}}}, "values": {"migration barrier, eV": {"r²SCAN": 3.58, "PBEsol": 3.98, "RPBE": 3.52, "optB86b-vdW": 3.63}, "vacancy's formation energy, eV": {"against pure Ti": {"r²SCAN": 4.16, "PBEsol": 4.15, "RPBE": 3.81, "optB86b-vdW": 3.96}, "Ti-rich": {"r²SCAN": 4.16, "PBEsol": 4.15, "RPBE": 3.81, "optB86b-vdW": 3.96}, "Si-rich": {"r²SCAN": 2.57, "PBEsol": 2.14, "RPBE": 2.26, "optB86b-vdW": 2.3}}, "activation energy with equilibrium vacancies, eV": {"Ti-rich": {"r²SCAN": 7.51, "PBEsol": 7.94, "RPBE": 7.13, "optB86b-vdW": 7.39}, "Si-rich": {"r²SCAN": 5.92, "PBEsol": 5.93, "RPBE": 5.59, "optB86b-vdW": 5.74}}, "binding energy of the lowest pair, eV": {"r²SCAN": 0.23, "PBEsol": 0.19, "RPBE": 0.2, "optB86b-vdW": 0.2}, "activation energy at a fixed concentration of vacancies, eV": {"r²SCAN": 3.35, "PBEsol": 3.78, "RPBE": 3.33, "optB86b-vdW": 3.43}, "r²SCAN binding energy of a pair 4.76 Å apart, partly with the quicker settings, eV": 0.06, "the path's highest hop that moves the guest": {"in which": "an atom of Si moves 2.2 Å, an atom of Si moves 1.88 Å, an atom of Si moves 1.44 Å and the guest moves 1.29 Å", "its top over the lowest pair, eV": {"r²SCAN": 3.19, "PBEsol": 3.5, "RPBE": 3.2, "optB86b-vdW": 3.26}}, "directions": "That barrier is for travel along [1 0 -1] or any equivalent. A vacancy that goes further than 5.8 Å from the guest wasn't tried, and might open more directions at that barrier.", "migration barrier in all three dimensions (an upper bound), eV": {"r²SCAN": 3.78, "PBEsol": 3.98, "RPBE": 3.59, "optB86b-vdW": 3.68}, "agreement": "r²SCAN, PBEsol, RPBE and optB86b-vdW put the migration barrier from 3.52 to 3.98 eV, a spread of 13% of r²SCAN's value."}, "rates": {"about": "Each is log₁₀ of a rate in s⁻¹, as ν exp(−E/kT) with that functional's energy. ν is 5.7 THz, the frequency in a sine-shaped well of the limiting hop's r²SCAN height, length and mass. That leaves out the entropy and the number of equivalent hops, which can add two or more decades, and an error of 0.1 eV is 0.75 decades at 400 °C.", "one pair's passages over the highest saddle": {"100 °C": {"r²SCAN": -35.6, "PBEsol": -41.0, "RPBE": -34.8, "optB86b-vdW": -36.3}, "400 °C": {"r²SCAN": -14.0, "PBEsol": -17.0, "RPBE": -13.6, "optB86b-vdW": -14.4}, "800 °C": {"r²SCAN": -4.1, "PBEsol": -5.9, "RPBE": -3.8, "optB86b-vdW": -4.3}}}, "the lowest form, in r²SCAN": {"form": "The guest is on a site of Ti, 0.08 Å from its centre. Empty site: Ti (4.6 Å from the guest).", "guest's nearest atoms' distances, Å": {"Si": [2.68, 2.69, 2.69, 2.7, 2.85, 2.87, 2.88, 2.9, 2.9, 2.93], "Ti": [3.17, 3.18, 3.21, 3.28]}, "guest's Bader charge, e": 1.38, "guest's Bader volume, Å³": 13.0, "guest's moment, μB": 0.0, "relaxation volume, Å³": 12.6, "atoms around the guest (x y z from it, Å)": "Si 1.20 0.82 -2.26; Si -1.29 0.81 2.21; Si 1.26 -0.79 2.25; Si -1.31 -0.72 -2.25; Si 2.43 1.48 0.00; Si -0.07 -2.87 -0.04; Si -2.55 -1.34 0.00; Si 2.52 -1.44 0.08; Si -2.53 1.43 -0.04; Si -0.07 2.93 -0.02; Ti 1.15 -2.02 -2.16; Ti -1.24 -2.02 2.12; Ti 1.14 2.12 2.12; Ti -1.26 2.11 -2.16"}, "the highest saddle, in r²SCAN": {"on a hop in which": "an atom of Ti moves 3.29 Å", "guest's nearest atoms' distances, Å": {"Si": [2.69, 2.71, 2.72, 2.76, 2.84, 2.85, 2.87, 2.93, 2.95, 3.15], "Ti": [3.17, 3.2, 3.22, 3.41]}, "guest's Bader charge, e": 1.42, "guest's Bader volume, Å³": 13.3, "guest's moment, μB": 0.0, "relaxation volume, Å³": 24.9, "atoms around the guest (x y z from it, Å)": "Si -2.12 0.44 1.60; Si 1.09 0.83 -2.34; Si -0.17 0.18 2.71; Si -1.36 -0.64 -2.31; Si 2.36 1.58 -0.11; Si 2.42 -1.51 0.11; Si -0.15 -2.86 -0.15; Si -2.59 -1.37 -0.15; Si -0.15 2.94 -0.11; Si -2.67 1.65 -0.28; Ti 1.07 -1.98 -2.23; Ti -1.37 -2.07 2.02; Ti 1.11 2.24 2.03; Ti -1.31 2.17 -2.29"}, "path": {"about": "Energies here are r²SCAN's with the quicker settings, over form A, which is the lowest with the final ones. These hops can be repeated without end, and each round advances the guest by 2.44 Å along [1 0 -1] on average.", "forms": {"A": {"energy, eV": 0.0, "form": "The guest is on a site of Ti, 0.08 Å from its centre. Empty site: Ti (4.6 Å from the guest)."}, "B": {"energy, eV": 0.03, "form": "The guest is on a site of Ti, 0.17 Å from its centre. Empty site: Ti (4.7 Å from the guest)."}, "C": {"energy, eV": 2.8, "form": "The guest lies off the sites, 1.27 Å from the nearest. Empty or shared sites: Si (1.3 Å from the guest), Ti (1.5 Å from the guest), Si (1.8 Å from the guest), Si (2.5 Å from the guest), Ti (3.7 Å from the guest). An atom of Si (2.7 Å from the guest) lies off the sites, 2.31 Å from an atom of Si. An atom of Si (2.9 Å from the guest) lies off the sites, 2.2 Å from an atom of Si. An atom of Si (3.2 Å from the guest) lies off the sites, 2.3 Å from an atom of Si."}}, "hops": [{"from": "A", "to": "B", "in which": "an atom of Ti moves 3.29 Å", "top, eV": 3.47}, {"from": "B", "to": "C", "in which": "an atom of Si moves 2.2 Å, an atom of Si moves 1.88 Å, an atom of Si moves 1.44 Å and the guest moves 1.29 Å", "top, eV": 3.08}, {"from": "C", "to": "B", "in which": "the guest moves 3.55 Å, an atom of Si moves 3.33 Å and an atom of Si moves 1.11 Å", "top, eV": 2.9}, {"from": "B", "to": "A", "in which": "an atom of Ti moves 3.29 Å", "top, eV": 3.47}, {"from": "A", "to": "A", "in which": "the guest moves 4.49 Å", "top, eV": 2.1}]}, "notes_on_the_results": {"doubts": ["A host atom's hop limits the path, and atoms can take wrong sites well under its top. Cycles with two host atoms on wrong sites weren't tried, so the barrier is an upper bound."]}, "run_times": ["r²SCAN relaxation of the perfect supercell, in our DFT code (96 atoms): 31 s on 16 vCPUs (AMD EPYC).", "r²SCAN single points at the full cutoff, on the fine mesh with a search for lower electronic states, and on the coarse mesh, in our DFT code, 8 runs (95 to 96 atoms): 294 to 1,670 s each on 16 vCPUs (AMD EPYC, Intel Xeon).", "single points in PBEsol, RPBE, optB86b-vdW, in our DFT code, 4 runs (95 to 96 atoms): 50 to 408 s each on 8 vCPUs (AMD EPYC, Intel Xeon).", "relaxations of a reference crystal or molecule in each functional, in our DFT code, 8 runs (2 to 8 atoms): 5 to 85 s each on 8 vCPUs (AMD EPYC, Intel Xeon).", "a search for forms and paths with the learned potential PET-OMat-S 1.0, which only proposes structures (95 atoms): 619 s on 8 vCPUs (Intel Xeon).", "a stretch of the search for the lowest path, which is many r²SCAN relaxations and elastic bands, in our DFT code, 4 runs (95 atoms): 11 to 3,844 s each on 16 vCPUs (AMD EPYC, Intel Xeon).", "a search for single sites' forms with the learned potential PET-OMat-S 1.0, which only proposes structures, 2 runs (95 to 96 atoms): 39 to 209 s each on 4 vCPUs (AMD EPYC, Intel Xeon).", "r²SCAN relaxations of one site, in our DFT code, 2 runs (95 to 96 atoms): 107 to 150 s each on 8 vCPUs (AMD EPYC, Intel Xeon)."]}